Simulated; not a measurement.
{"formula": "BaAg2", "space_group": "P6/mmm", "property": "phonon spectrum", "method": {"name": "harmonic phonons by finite displacements in r²SCAN", "program": "The DFT code for the forces and phonopy 4.13 for the interpolation, with our own scripts for the force constants and sums", "known_error": "In our tests on crystals that r²SCAN makes metals without moments, the entropy at 298 K was typically 2% from the measured one and at worst 13% too low (13 crystals), the highest optical frequency at Γ, without any longitudinal shift, typically 4% and at worst 14% (14), and the zone's boundary wasn't tested."}, "notes": ["The force constants are from frozen waves at 12 distinct wavevectors, on a superlattice that is at least 17 Å across.", "The electrons are smeared by 0.15 eV, which weakens any anomaly that comes from the Fermi surface.", "The sums over the modes are given whether or not the crystal survives to each temperature, and leave out anharmonicity, thermal expansion and the electrons' part.", "The k-points can move a metal's low modes far: in our tests a denser mesh raised one by half in one metal, and made a large imaginary one real in another.", "An instability that the Fermi surface causes between the calculated wavevectors could be missed, as could a weak one to a uniform strain.", "The Debye temperature is that of a Debye spectrum with the same mean frequency, and can lie far from the usual one, which rests on the sound waves.", "The dispersion's lines are in the reciprocal axes of the conventional cell, and run from Γ up to the wave that doubles the primitive cell. A point with * is interpolated, which is least sure for the lowest branches, and can make a real mode imaginary."], "caution": "The crystal's structure or ground state is in some doubt; see the notes after the results.", "structure": {"cell": {"a": 4.859, "c": 4.363}, "sites": [["Ba", "1a", 0, 0, 0], ["Ag", "2d", "1/3", "2/3", 0.5]], "relaxed_in": "r²SCAN", "starting_structure": "a measured one from the Crystallography Open Database"}, "values": {"has_imaginary_modes": false, "highest_frequency_cm-1": 134, "optical_frequencies_at_gamma_cm-1": [68, 86, 86, 88, 126, 126], "frequencies_at_zone_boundary_cm-1": {"L": [25, 56, 58, 69, 79, 87, 88, 118, 130], "A": [54, 54, 58, 59, 62, 62, 96, 126, 126], "M": [55, 55, 61, 62, 77, 78, 94, 114, 132]}, "dispersion_cm-1": {"(ζ, 0, 0)": {"ζ = 0": [0, 0, 0, 68, 86, 86, 88, 126, 126], "ζ = 1/8*": [15, 16, 31, 68, 84, 84, 87, 125, 127], "ζ = 1/4": [30, 32, 60, 67, 78, 81, 84, 123, 129], "ζ = 3/8*": [45, 46, 65, 70, 79, 79, 83, 118, 131], "ζ = 1/2": [55, 55, 61, 62, 77, 78, 94, 114, 132]}, "(ζ, ζ, 0)": {"ζ = 0": [0, 0, 0, 68, 86, 86, 88, 126, 126], "ζ = 1/6*": [34, 37, 67, 68, 76, 80, 82, 121, 129], "ζ = 1/4": [49, 52, 65, 68, 75, 75, 92, 114, 130], "ζ = 1/3*": [54, 63, 63, 68, 69, 69, 105, 105, 130], "ζ = 1/2": [55, 55, 61, 62, 77, 78, 94, 114, 132]}, "(0, 0, ζ)": {"ζ = 0": [0, 0, 0, 68, 86, 86, 88, 126, 126], "ζ = 1/8*": [16, 16, 23, 66, 84, 84, 90, 126, 126], "ζ = 1/4": [31, 31, 42, 63, 78, 78, 94, 126, 126], "ζ = 3/8*": [45, 45, 54, 61, 70, 70, 96, 126, 126], "ζ = 1/2": [54, 54, 58, 59, 62, 62, 96, 126, 126]}}, "density_of_states": {"bin_width_cm-1": 10, "percent_of_modes": [0, 0, 2, 6, 7, 14, 12, 18, 11, 7, 1, 6, 9, 6]}, "mean_frequency_cm-1": 79, "mean_frequency_by_element_cm-1": {"Ba": 72, "Ag": 82}, "debye_temperature_of_the_mean_frequency_K": 151, "widest_gap_cm-1": 0, "zero_point_energy_meV_per_atom": 14.6, "vibrational_free_energy_meV_per_atom": {"50 K": 12, "100 K": 3, "200 K": -33, "298 K": -80, "600 K": -271, "1000 K": -583}, "vibrational_entropy_J_per_K_mol_atoms": {"50 K": 11.5, "100 K": 25.3, "200 K": 41.5, "298 K": 51.2, "600 K": 68.6, "1000 K": 81.3}, "isochoric_heat_capacity_J_per_K_mol_atoms": {"50 K": 16.5, "100 K": 22.2, "200 K": 24.2, "298 K": 24.6, "600 K": 24.9, "1000 K": 24.9}, "isochoric_specific_heat_at_298_K_J_per_g_K": 0.209, "mean_on_site_force_constant_N_per_m": {"Ba": 45, "Ag": 49}, "rms_displacement_along_one_axis_at_298_K_Å": {"Ba": 0.124, "Ag": 0.137}, "rms_displacement_along_one_axis_at_0_K_Å": {"Ba": 0.044, "Ag": 0.048}, "rms_displacement_by_axis_at_298_K_Å": {"Ba": {"c": 0.116, "perpendicular to c": 0.128}, "Ag": {"c": 0.166, "perpendicular to c": 0.121}}}, "ground_state": {"method": "r²SCAN", "program": "dft", "energy_above_hull_meV_per_atom": 0, "magnetic_order": "none"}, "notes_on_the_results": {"notes": ["The zone's boundary is listed only where a wave doubles the cell. The softest mode there has 70% of its kinetic energy on Ag and 30% on Ba. Ag moves furthest.", "The spectrum has no gap wider than 6 cm⁻¹.", "The remaining notes are on the crystal's structure and ground state.", "The crystal's relaxation moved far from the starting structure.", "Its volume ends 6% larger than in the measured structure from which it began, which is beyond the usual error.", "The crystal's relaxation began in space group Imma with 6 atoms in the primitive cell, and ended within 0.03 Å of the higher symmetry of space group P6/mmm."]}, "run_times": {"this_property": ["r²SCAN single point (3 atoms, 2,304 k-points): 18 s on 4 vCPUs (AMD EPYC).", "r²SCAN single point, 26 runs: from 21 s (3 atoms, 2,304 k-points) to 1.8 min (12 atoms, 576 k-points) on 16 vCPUs (AMD EPYC), summing to 31 min.", "phonopy, phonon spectrum and thermal properties from given force constants (3 atoms): 2 s on 4 vCPUs (AMD EPYC).", "phonopy, phonon density of states from given force constants (3 atoms): 2 s on 4 vCPUs (AMD EPYC).", "phonopy, phonon dispersion from given force constants (3 atoms): 2 s on 4 vCPUs (AMD EPYC).", "Together these used 8.3 vCPU-hours."]}}